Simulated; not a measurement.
{"formula": "Sc5HfRu6", "space_group": "Immm", "property": "electric field gradients and quadrupole couplings", "method": {"name": "r²SCAN", "program": "dft", "known_error": "In our tests on 74 crystals, 83 quadrupole couplings of various elements lay typically 10% from the measured ones, and within 25% four times in five, though small ones can be far off."}, "notes": ["Spin–orbit coupling is left out, which can move the gradients at and beside Hf. In our tests it moved some heavy elements' by next to nothing, and Bi's in Bi₂Se₃ by over half."], "caution": "Some of these results are doubtful; see the notes after them.", "structure": {"cell": {"a": 4.524, "b": 6.396, "c": 13.567}, "sites": [["Sc", "2a", 0, 0, 0], ["Sc", "4i", 0, 0, 0.3319], ["Sc", "4j", 0.5, 0, 0.1662], ["Hf", "2d", 0.5, 0, 0.5], ["Ru", "4h", 0, 0.2466, 0.5], ["Ru", "8l", 0, 0.2519, 0.1654]], "relaxed_in": "r²SCAN", "starting_structure": "a calculated one from the Alexandria database"}, "values": {"sites": null}, "ground_state": {"method": "r²SCAN", "program": "dft", "energy_above_hull_meV_per_atom": 0, "magnetic_order": "none"}, "notes_on_the_results": {"notes": ["The gradients are for atoms at rest. Vzz is the tensor's principal value of largest size, in 10²¹ V/m², and η its asymmetry. C_Q is the size of eQVzz/h, for ⁴⁵Sc, which has spin 7/2 and Q = −220 mb (Stone, IAEA, INDC(NDS)-0833, 2021). A site's number counts its element's sites in the structure's order. None is given as a value, since a gradient at Sc didn't settle.", "At Sc1, Vzz = +0.40 along a and η = 0.69, so ⁴⁵Sc has C_Q = 2.14 MHz and its highest NQR line at 0.435 MHz.", "At Sc2, Vzz = −0.24 along a and η = 0.71, so ⁴⁵Sc has C_Q = 1.25 MHz and its highest NQR line at 0.254 MHz. A coarser mesh of k-points changes it by 25%.", "The gradient at Sc3 didn't settle, since its Vzz of about −0.05 changes by 0.07 on a coarser mesh of k-points.", "Vzz at other sites: Hf +0.67, Ru1 +0.15, Ru2 +0.33. Vzz at Hf and Ru2 is unsure, since it changes much with the k-points.", "At another element's site that isn't called unsure, a coarser mesh of k-points may change the gradient by up to a quarter, or by 0.04 × 10²¹ V/m² where it is small."]}, "run_times": {"this_property": ["r²SCAN single point with electric field gradients, 2 runs (12 atoms): 10 s (480 k-points) and 17 s (960 k-points) on 16 vCPUs (AMD EPYC)."]}}